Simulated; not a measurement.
{"formula": "Zr4AlN2", "space_group": "Cmcm", "property": "plasma frequency and Fermi velocity", "method": {"name": "r²SCAN", "program": "The DFT code and BoltzTraP2 26.3.1", "known_error": "In our tests on 28 metals, its plasma frequencies missed the measured ones by 13% in the median and were mostly too high, most of all in the magnets Fe and FeSn, at 1.7 and 2.6 times the measured."}, "notes": ["BoltzTraP2 interpolated the bands from 430 irreducible k-points. The sums over the Fermi surface are at 300 K, without spin–orbit coupling. The plasma frequency is Drude's, unscreened. All electrons are taken to have one mean free path λ, which isn't calculated. Correlations that make electrons heavier are left out."], "structure": {"cell": {"a": 3.366, "b": 11.265, "c": 11.694}, "sites": [["Zr", "4a", 0, 0, 0], ["Zr", "4c", 0, 0.4178, 0.25], ["Zr", "8f", 0, 0.2617, 0.6041], ["Al", "4c", 0, 0.1092, 0.25], ["N", "8f", 0, 0.3671, 0.061]], "relaxed_in": "r²SCAN", "starting_structure": "a calculated one from the Alexandria database"}, "values": {"plasma_frequency_eV": 3.19, "rms_fermi_velocity_1e5_m_per_s": 4.11, "resistivity_times_mean_free_path_1e-16_ohm_m2": 20.9, "lowest_plasma_frequency_eV": 2.04, "highest_plasma_frequency_eV": 4.58, "resistivity_times_mean_free_path_along_best_axis_1e-16_ohm_m2": 10.6, "resistivity_times_mean_free_path_along_worst_axis_1e-16_ohm_m2": 45.0}, "ground_state": {"method": "r²SCAN", "program": "dft", "energy_above_hull_meV_per_atom": 48, "magnetic_order": "none"}, "notes_on_the_results": {"notes": ["The plasma frequency is 4.58 eV along a, 2.33 along c and 2.04 along b, with a root mean square of 3.19.", "The resistivity times λ is 10.6 × 10⁻¹⁶ Ω m² along a, 37.3 along c and 45.0 along b, with a harmonic mean of 20.9."]}, "run_times": {"this_property": ["r²SCAN single point with band energies, 5 runs (14 atoms, 192 k-points): from 10 s (bands at 190 k-points) to 18 s (bands at 430 k-points) on 16 vCPUs, summing to 72 s.", "BoltzTraP2, band interpolation and Boltzmann transport, 3 runs (14 atoms, 8 bands): from 4 s (68 irreducible k-points) to 5 s (430 irreducible k-points) on 4 vCPUs (AMD EPYC), summing to 13 s.", "Together these used 20 vCPU-minutes."]}}